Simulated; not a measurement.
{"molecule": "Ti(OtBu)", "what": "The cross section and rate for the ionisation of (tert-butoxo)titanium by electrons, with its polarisability, in the gas", "formula": "C4H9OTi", "ligands": {"OtBu": "tert-butoxo"}, "about": "Each species is calculated as one molecule in vacuum, in its lowest form found. Molecules are chosen to fill series, and some have never been made.", "series": ["The ions of M(OtBu), in the gas", "The ions of TiX, in the gas", "The ions of TiClₙ(OtBu), in the gas", "The ions of Ti(OtBu)ₙ, in the gas"], "method": {"structure": "The lowest form found of the neutral, a doublet, from starts that the learned potential OrbMol-v2 proposed. It was relaxed in ωB97X-D3(BJ), in PySCF.", "cross_section": "The binary-encounter-Bethe (BEB) model of Kim and Rudd (Phys. Rev. A 50, 3954), a formula with no fitted constant, on the binding and kinetic energies of Hartree–Fock orbitals from PySCF 2.15.1. Those are in def2-TZVP. The level with the largest share (90%) of the orbital that ωB97X-D3(BJ)'s ion lacks is moved to ωB97M-V's vertical ionisation energy, as is any that lies above that, and the others keep Hartree–Fock's energies, which are often too deep. The rates depend strongly on those levels, so they're rougher than the peak. It's the total over all the ions that a collision gives, but leaves out excitation followed by autoionisation. Orbitals of like energies are listed together. Atoms beyond Ne have that basis uncontracted, and SBKJC core potentials, after Huo and Kim (Chem. Phys. Lett. 319, 576). Ionisation from those cores is left out.", "on_G₀W₀'s_levels": "The same sum, on ωB97X-D3(BJ)'s orbitals in that basis, with their binding energies from PySCF's G₀W₀ (density-fitted, by analytic continuation), and with no level moved. Each estimates a band of the photoelectron spectrum, without spin–orbit coupling, though beyond about 20 eV a real band often breaks up into satellites. Levels that DFT puts deeper than 40 eV only keep DFT's energies, and are marked so. A level's make-up is Löwdin's, in the free atoms' orbitals. Each spin has levels of its own, which only roughly stand for the ion's multiplets.", "dipole_and_polarisability": "ωB97M-V without its VV10 term, in PySCF, with all electrons in x2c-TZVPPall and diffuse functions. The polarisability is the electronic part alone, from the dipole in small static fields."}, "checks_against_measurements": ["On 1 measured peak cross section of a transition metal's compound, BEB on Hartree–Fock's levels is off by 0.30 Å² (2.0%), but that is too few to judge. BEB on G₀W₀'s levels is off by 9.7%.", "The rates, and the cross sections away from the peak, aren't checked.", "On 23 measured first photoelectron bands of transition metals' compounds (mostly closed shells), G₀W₀ is off by a mean of 0.25 eV (2.6%) and at most 0.7 eV, which passes the limit of 5% that was set beforehand. Their deeper levels aren't checked.", "On 16 measured polarisabilities (of hydrides, halides, three metallocenes and OsO4), ωB97M-V is off by a mean of 0.31 Å³ (3.6%), which passes the limit of 6% that was set beforehand, as do its trends. It had no case like this one, so this counts as unchecked."], "doubts": ["Some of these results are doubtful; see the notes after them."], "vertical_ionisation_energy_eV": {"ωB97M-V": 6.0, "PBE0-D3(BJ)": 5.78, "r²SCAN-D4": 5.63, "B2GP-PLYP-D3(BJ)": 5.85, "CCSD(T)": 6.06}, "Hartree–Fock_orbitals_[binding_eV,kinetic_eV,electrons]": [[5.8, 7.9, 1, "moved to the ionisation energy"], [8.4, 66.2, 1], [11.7, 49.3, 4], [11.8, 106.2, 1], [13.6, 37.0, 4], [13.9, 28.4, 2], [14.3, 41.5, 2], [15.0, 29.4, 4], [16.7, 30.9, 4], [17.3, 36.8, 2], [20.5, 45.7, 2], [25.4, 34.9, 4], [28.5, 43.2, 2], [35.4, 69.3, 2], [47.4, 64.8, 3], [51.1, 65.1, 3], [77.8, 36.9, 1], [80.8, 36.9, 1], [305.6, 435.9, 8], [558.5, 794.4, 2]], "BEB_cross_section_Å²": {"8 eV": 0.938, "10 eV": 1.78, "12 eV": 2.47, "15 eV": 3.88, "20 eV": 7.13, "30 eV": 11.7, "50 eV": 15.3, "70 eV": 16.1, "100 eV": 15.7, "200 eV": 12.5, "500 eV": 7.42, "1000 eV": 4.52}, "its_peak": {"eV": 73, "Å²": 16.1}, "BEB_rate_coefficient_for_Maxwellian_electrons_m³_per_s": {"kT = 2 eV": {"value": 2.1e-15, "with_the_methods'_highest_and_lowest_ionisation_energies": [2e-15, 2.8e-15]}, "kT = 3 eV": {"value": 8.5e-15, "with_the_methods'_highest_and_lowest_ionisation_energies": [8.3e-15, 1e-14]}, "kT = 5 eV": {"value": 3.4e-14, "with_the_methods'_highest_and_lowest_ionisation_energies": [3.3e-14, 3.7e-14]}, "kT = 10 eV": {"value": 1.3e-13, "with_the_methods'_highest_and_lowest_ionisation_energies": [1.3e-13, 1.4e-13]}}, "on_G₀W₀'s_levels": {"G₀W₀_levels_[binding_eV,kinetic_eV,electrons,make-up]": [[6.0, 13.5, 1, "86% Ti 4s"], [6.6, 53.2, 1, "50% Ti 4s, 45% Ti 3d"], [8.1, 106.0, 1, "94% Ti 3d"], [10.6, 53.8, 4, "50% O 2p, 32% C 2p"], [12.7, 37.1, 4, "51% C 2p, 29% H 1s"], [13.2, 29.2, 2, "57% C 2p, 41% H 1s"], [13.4, 42.7, 2, "44% C 2p, 26% H 1s"], [14.1, 29.5, 4, "55% C 2p, 32% H 1s"], [15.5, 30.6, 4, "62% C 2p, 22% H 1s"], [16.0, 37.6, 2, "52% C 2p"], [18.4, 48.2, 2, "23% O 2p, 22% C 2p"], [22.5, 35.7, 4, "47% C 2s, 32% H 1s"], [24.8, 45.3, 2, "50% C 2s"], [30.0, 68.8, 2, "58% O 2s"], [42.7, 64.7, 3, "99% Ti 3p", "DFT's"], [44.3, 65.0, 3, "99% Ti 3p", "DFT's"], [68.0, 36.7, 1, "99% Ti 3s", "DFT's"], [69.5, 36.8, 1, "99% Ti 3s", "DFT's"], [279.8, 435.5, 8, "99% C 1s", "DFT's"], [522.7, 793.8, 2, "100% O 1s", "DFT's"]], "BEB_cross_section_Å²": {"8 eV": 0.931, "10 eV": 1.88, "12 eV": 2.85, "15 eV": 4.78, "20 eV": 8.65, "30 eV": 13.9, "50 eV": 17.8, "70 eV": 18.6, "100 eV": 18.0, "200 eV": 14.2, "500 eV": 8.39, "1000 eV": 5.1}, "its_peak": {"eV": 71, "Å²": 18.6}, "BEB_rate_coefficient_for_Maxwellian_electrons_m³_per_s": {"kT = 2 eV": 2.3e-15, "kT = 3 eV": 9.6e-15, "kT = 5 eV": 3.9e-14, "kT = 10 eV": 1.5e-13}, "agreement": "Its first level, at 5.98 eV, is within 1% of ωB97M-V's vertical ionisation energy. Its peak is 15% above that on Hartree–Fock's levels, and its rate at kT = 3 eV is 13% above theirs."}, "in_ωB97M-V": {"dipole_moment_D": 0.61, "mean_polarisability_Å³": 22.1}, "atoms_in_ωB97X-D3(BJ)_Å": "Ti 0.000 0.000 0.000; C -0.409 -2.050 3.316; C 0.245 -2.459 1.995; C -0.484 -3.646 1.364; C 1.732 -2.761 2.185; O 0.138 -1.358 1.098; H -0.352 -2.869 4.049; H -1.467 -1.795 3.154; H 0.100 -1.168 3.735; H -0.431 -4.530 2.019; H -0.028 -3.900 0.394; H -1.543 -3.397 1.195; H 2.195 -3.012 1.219; H 1.873 -3.609 2.873; H 2.248 -1.882 2.601", "notes_on_the_results": {"doubts": ["The methods disagree on the spin of Ti(OtBu): the quartet is lower in PBE0-D3(BJ) and r²SCAN-D4, by up to 0.25 eV. The relaxed Ti(OtBu) is taken as the doublet in every method.", "In the reference determinant of CCSD(T), Ti(OtBu) is a mixture of spins (⟨S²⟩ is 1.27, against 0.75 for a pure doublet), which makes CCSD(T) and B2GP-PLYP-D3(BJ) less sure."]}, "run_times": ["ωB97X-D3(BJ) relaxations of a neutral species, with its vibrations, and its single points in four functionals and with spin–orbit coupling, and its ions at that structure, its Hartree–Fock orbitals and its dipole in small fields, in PySCF (15 atoms): 1,837 s on 8 vCPUs (AMD EPYC).", "ωB97X-D3(BJ) single points of a neutral and its cation, with the neutral's Hartree–Fock orbitals and G0W0 levels, in PySCF (15 atoms): 303 s on 4 vCPUs (Intel Xeon)."]}